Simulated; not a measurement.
{"formula": "CaAgTaS4", "space_group": "Cmcm", "property": "Bader charges", "method": {"name": "r²SCAN+rVV10, with Bader's analysis of the density", "program": "our DFT code", "known_error": "In our tests on over 100 crystals, our DFT code's and VASP's mean charges of an element differed by 0.01 e in the median, and by about 0.3 e at most, in perchlorates, where our DFT code's match a calculation with all the electrons."}, "notes": ["Sites are numbered by element in the order of the structure's list, and are given only where an element's atoms differ by 0.05 e or more.", "A Bader charge is not an oxidation state: in a salt it's usually smaller, and in an alloy it also counts how the atoms share the space.", "Our own script averages the atoms' charges, and gives any maximum of the density on a bond between two like atoms of a non-metal or metalloid to those atoms.", "The values leave out spin–orbit coupling.", "The remaining notes are on the crystal's structure and ground state.", "r²SCAN+rVV10 puts Cu's and Ag's filled d levels too high, so such a compound's gap is typically 0.6 to 1.1 eV too narrow, and can close."], "values": {"mean_charges_e": {"Ag": 0.46, "Ca": 1.55, "Ta": 2.11, "S": -1.03}, "charges_of_unlike_sites_e": {"S1": -0.96, "S2": -1.1}, "mean_basin_volumes_Å3": {"Ag": 22.1, "Ca": 13.4, "Ta": 14.6, "S": 30.9}}, "structure": {"cell": {"a": 7.614, "b": 11.289, "c": 8.081}, "sites": [["Ag", "4c", 0, 0.3631, 0.25], ["Ca", "4a", 0, 0, 0], ["Ta", "4c", 0, 0.6385, 0.25], ["S", "8f", 0, 0.2487, 0.521], ["S", "8g", 0.2473, 0.5191, 0.25]], "relaxed_in": "r²SCAN+rVV10", "starting_structure": "a calculated one from the Alexandria database"}, "ground_state": {"method": "r²SCAN+rVV10", "program": "our DFT code", "energy_above_hull_meV_per_atom": 78, "magnetic_order": "none"}, "run_times": {"this_property": ["Our DFT code, r²SCAN+rVV10 single point with Bader charges (14 atoms, 128 k-points): 36 s on 4 vCPUs (AMD EPYC)."]}}